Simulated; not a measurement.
{"formula": "NaCeMgCl6", "space_group": "P-31c", "property": "effective masses", "method": {"name": "r²SCAN+U without spin–orbit coupling or phonons, as the bare bands' conductivity masses, averaged over each edge's carriers at 300 K", "program": "The DFT code and BoltzTraP2 26.3.1"}, "notes": ["A carrier's mass is the harmonic mean over directions.", "The distance to the next band is the least at one k-point, among the states within 0.1 eV of the edge.", "A density-of-states mass is that of one band with both spins which would hold as many carriers.", "The moments are held in their order, which a real crystal may have lost at 300 K. Another order, even of nearly the same energy, can halve or double a heavy mass.", "Values are capped at 50 mₑ. A heavier mass is only rough, and the interpolation's noise can make it far too light.", "These masses can depend strongly on the U, and with the same U two codes differed by a quarter in one of our tests. Real carriers in such a crystal may hop as small polarons, which are left out.", "The remaining notes are on the crystal's structure and ground state.", "In our tests on UO₂, CeO₂ and CeF₃, the gap in r²SCAN+U was about 1 to 3 eV too narrow (against the measured gaps in Chen and Kaltsoyannis, J. Phys. Chem. C 126, 11426, 2022; Lukens et al., Chemical Science, 2023; and Itoh et al., Journal of Luminescence, 2009).", "r²SCAN+U can choose the wrong magnetic order, or give one to a crystal that really has none."], "caution": "Some of these results are doubtful; see the notes after them.", "values": {"electron_mass_mₑ": "over 50", "electron_masses_by_direction_mₑ": {"in the ab plane": "over 50", "along c": "over 50"}, "electron_density_of_states_mass_mₑ": 40, "effective_density_of_conduction_states_at_300_K_per_cm3": 6.2e+21, "conduction_bottom_at": "M", "distance_to_the_next_conduction_band_of_its_spin_eV": 0.0, "distance_to_the_conduction_bottom_of_the_other_spin_eV": 0.82, "hole_mass_mₑ": "over 50", "hole_masses_by_direction_mₑ": {"in the ab plane": "over 50", "along c": "over 50"}, "hole_density_of_states_mass_mₑ": 28, "effective_density_of_valence_states_at_300_K_per_cm3": 3.8e+21, "valence_top_at": "M", "distance_to_the_next_valence_band_of_its_spin_eV": 0.0, "distance_to_the_valence_top_of_the_other_spin_eV": 1.9}, "structure": {"cell": {"a": 6.797, "c": 12.138}, "sites": [["Na", "2b", 0, 0, 0], ["Ce", "2c", "1/3", "2/3", 0.25], ["Mg", "2d", "2/3", "1/3", 0.25], ["Cl", "12i", 0.0289, 0.3651, 0.6304]], "relaxed_in": "r²SCAN+U (U = 1 eV on Ce)", "starting_structure": "a calculated one from the Alexandria database"}, "ground_state": {"method": "r²SCAN+U", "program": "dft", "energy_above_hull_meV_per_atom": 41, "magnetic_order": "ferromagnetic", "kind_of_order_is_decided_in_this_method": false}, "notes_on_the_results": {"notes": ["Electrons, whose edge lies at M: 750 mₑ in the ab plane and 960 along c, with a harmonic mean of 810. Their density-of-states mass, that of one band with both spins which would hold as many carriers as all their valleys do, is 39.6 mₑ. At the edge's own wavevector, the next band of its spin lies 0.01 eV higher. Among the states within 0.1 eV of the edge, that vertical distance falls to zero. The other spin's edge lies about 0.82 eV higher.", "Holes, whose edge lies at M: 3900 mₑ in the ab plane and 14000 along c, with a harmonic mean of 5100. Their density-of-states mass, that of one band with both spins which would hold as many carriers as all their valleys do, is 28.3 mₑ. Two bands of one spin meet at the edge, to within 5 meV. The other spin's edge lies about 1.90 eV lower.", "The gap of these bands, 2.16 eV, is well under HSE06's, 4.86, so their edges may be other states than the real ones, or have other shapes.", "The conduction band may be cerium's 4f, which r²SCAN misplaces.", "The interpolation failed our checks on a uniform k-mesh of 144 points, so these masses are from one of 405, with any finer points near the band edges.", "A check of the slopes at some points suggests that the interpolation makes the electrons about 13% too heavy.", "The remaining notes are on the crystal's structure and ground state.", "The magnetic order is undecided, since the lowest states are too close to rank with confidence."], "on_the_method": {"known_error": "We have no test on magnets or on bands as narrow as its electrons' and holes', whose masses depend strongly on the functional and the U, and whose real carriers often hop as small polarons."}}, "run_times": {"this_property": ["r²SCAN+U single point with band energies, 8 runs (18 atoms, 75 k-points, spin-polarised): from 17 s (bands at 32 k-points) to 3.0 min (bands at 320 k-points) on 16 vCPUs, summing to 9.8 min.", "BoltzTraP2, band interpolation and Boltzmann transport, 2 runs (18 atoms, 8 bands): 3 s (24 irreducible k-points) and 3 s (50 irreducible k-points) on 4 vCPUs (AMD EPYC).", "Together these used 2.6 vCPU-hours."]}}